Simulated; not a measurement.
{"formula": "CsAg5Te3", "space_group": "P4_2/mnm", "property": "refractive index and optical absorption", "method": {"name": "r²SCAN with spin–orbit coupling, by independent particles, with the shift that would give HSE06's gap without the coupling, and without excitons, local fields or phonons", "program": "dft"}, "notes": ["Optical spectrum by independent particles, in the DFT code with r²SCAN and spin–orbit coupling, on the structure that r²SCAN+rVV10 relaxed, without excitons, local fields or phonons. Each transition is smeared by 0.1 eV, which limits how well an onset is placed.", "The remaining notes are on the crystal's structure and ground state.", "The ground state's band edges weren't searched for again with spin–orbit coupling, so its gap with that may be too wide. The ground state's two gaps alone don't show whether spin–orbit coupling has inverted the bands.", "r²SCAN+rVV10 puts Cu's and Ag's filled d levels too high, so such a compound's gap is typically 0.6 to 1.1 eV too narrow, and can close."], "caution": "Some of these results are doubtful; see the notes after them.", "structure": {"cell": {"a": 14.619, "c": 4.547}, "sites": [["Cs", "4f", 0.1114, 0.1114, 0], ["Ag", "4g", 0.1802, 0.8198, 0], ["Ag", "8i", 0.0143, 0.3977, 0], ["Ag", "8i", 0.211, 0.415, 0], ["Te", "4f", 0.3998, 0.3998, 0], ["Te", "8i", 0.1765, 0.6146, 0]], "relaxed_in": "r²SCAN+rVV10", "starting_structure": "a measured one from the Crystallography Open Database"}, "values": {"refractive_index_at_589_nm": null, "onset_of_direct_absorption_at_1_per_μm_eV": null}, "ground_state": {"method": "r²SCAN+rVV10", "program": "dft", "energy_above_hull_meV_per_atom": 0, "magnetic_order": "none"}, "notes_on_the_results": {"notes": ["Since the unshifted direct gap with the coupling is so narrow, none of the figures in these notes is given as a value.", "Every transition is moved up by 0.32 eV, which without the coupling would make the least direct gap 0.52 eV, as in HSE06. The coupling narrows r²SCAN's least direct gap by 0.10 eV, to 0.10 eV, which the shift makes 0.42 eV. It narrows r²SCAN's band gap by 0.10 eV, and the same change turns the 0.52 eV in HSE06 into 0.42 eV.", "Averaged over polarisations, absorption reaches 1 per μm (10⁴ cm⁻¹) at 0.42 eV, which is at the band gap of 0.42 eV, and 10 per μm at 1.93 eV. At 589 nm (2.10 eV) it is 12 per μm.", "Some polarisation reaches 1 per μm at 0.42 eV, and at 0.55 eV all of them do, a spread of 0.13 eV. By axis, it is first reached at 0.55 eV across c and 0.42 eV along c. In between, the strongest absorption falls back to 2.0 per μm, at 0.55 eV.", "Up to 7 eV, the mean ε₂, smoothed by 0.1 eV, has peaks of 1.8 at 0.8 eV and 11 at 4.5 eV.", "With the ions held, the mean permittivity is 10.62 in the static limit, for a long-wave index of 3.26 and a birefringence of 0.018. At 589 nm the mean refractive index is 3.45 (3.47 across c and 3.44 along c), with a birefringence of 0.029. That photon's energy lies above the direct gap, so the index there is the real part of a complex one, and can change fast with the wavelength. The mean index doesn't rise from 656 nm to 486, where it is 3.46 and 3.39, so it has no Abbe number.", "Sunlight (AM1.5G) offers 66.8 mA/cm² above the band gap of 0.42 eV, of which a film 500 nm thick on a mirror, with no reflection at its front, absorbs 62.9. With only the radiative loss of a perfect absorber with that gap, the film's efficiency would be 10.1%.", "Without the coupling, by the same functional and shift, absorption would reach 1 per μm at 0.76 eV, which is 0.24 eV above its band gap of 0.52 eV; at 589 nm the absorption would be 13 per μm and the index 3.49; the film's efficiency would be 13.8%.", "The shift exceeds the unshifted direct gap with the coupling, so the strength of the absorption near the edge is uncertain. With the coupling the unshifted direct gap is under 0.15 eV. In this sum one k-point at so narrow a gap stands for its whole cell of the mesh, or is missed, so the absorption near the edge and the permittivity can be out several times over."], "on_the_method": {"known_error": "Our tests don't cover a spectrum that fails its checks."}}, "run_times": {"this_property": ["r²SCAN single point (36 atoms, 12 k-points): 41 s on 4 vCPUs (AMD EPYC).", "r²SCAN single point (36 atoms, 40 k-points): 25 s on 16 vCPUs (AMD EPYC).", "r²SCAN single point with band energies, 2 runs (36 atoms, 32 k-points): 27 s (bands at 3 k-points) and 40 s (bands at 33 k-points) on 16 vCPUs.", "HSE06 single point with band energies, 2 runs (36 atoms, 6 k-points): 48 s (bands at 2 k-points) and 1.7 min (bands at 3 k-points) on 32 vCPUs (AMD EPYC).", "HSE06 single point (36 atoms, 6 k-points): 5.3 min on 32 vCPUs (AMD EPYC).", "r²SCAN+SOC single point with band energies (36 atoms, 16 k-points, with a search for the band edges over many further k-points): 61 s on 16 vCPUs (AMD EPYC).", "r²SCAN+SOC ground state and band symmetries (36 atoms, 24 k-points): 20 min on 16 vCPUs (AMD EPYC).", "r²SCAN+SOC single point with independent-particle optics (36 atoms, 72 k-points, 576-point k-mesh for the optics, 954 bands): 83 min on 16 vCPUs (Intel Xeon).", "r²SCAN single point with independent-particle optics (36 atoms, 72 k-points, 576-point k-mesh for the optics, 477 bands): 7.9 min on 16 vCPUs (Intel Xeon).", "r²SCAN single point with independent-particle optics (36 atoms, 32 k-points, 477 bands, k·p interpolation between the k-points): 11 min on 4 vCPUs (Intel Xeon).", "Together these used 35 vCPU-hours."]}}